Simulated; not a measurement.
{"formula": "RbTlAl2Br8", "space_group": "R-3", "property": "band gap", "method": {"name": "HSE06, without phonons or spin–orbit coupling, but for the values that name the coupling", "program": "dft", "known_error": "In our tests on ten halides of Tl or Pb, HSE06 without spin–orbit coupling missed the measured gap by 0.3 eV on average, either way."}, "notes": ["HSE06's band edges were sought on its k-mesh, at points where the ground state's bands lie at or near their edges, and where its own levels pointed to a narrower gap. So a place that symmetry doesn't fix is usually taken from those bands, and is only rough.", "The change that spin–orbit coupling makes to the gap is from HSE06 made self-consistent with it.", "In our tests on five halides of Tl or Pb, HSE06's gap with the coupling was 0.4 to 1.0 eV narrower than the measured one.", "Coordinates of k are in the reciprocal axes of the conventional cell."], "structure": {"cell": {"a": 7.024, "c": 28.645}, "sites": [["Rb", "3a", 0, 0, 0], ["Tl", "3b", 0, 0, 0.5], ["Al", "6c", 0, 0, 0.2581], ["Br", "6c", 0, 0, 0.3384], ["Br", "18f", -0.0038, 0.394, 0.4357]], "relaxed_in": "r²SCAN+rVV10", "starting_structure": "a calculated one from the Alexandria database"}, "values": {"band_gap_eV": 5.04, "gap_type": "indirect", "valence_top_at": "near k = (0.14, 0.1, 0.08)", "conduction_bottom_at": "zone-boundary point k = (0, 0, 1.5)", "least_direct_gap_eV": 5.19, "least_direct_gap_at": "zone-boundary point k = (0, 0, 1.5)", "band_gap_with_spin_orbit_eV": 4.74, "least_direct_gap_with_spin_orbit_eV": 4.88}, "ground_state": {"method": "r²SCAN+rVV10", "program": "dft", "energy_above_hull_meV_per_atom": 8, "band_gap_eV": 4.5, "band_gap_with_spin_orbit_eV": 4.16, "magnetic_order": "none"}, "run_times": {"this_property": ["HSE06 single point with band energies, 2 runs (12 atoms, 16 k-points): 18 s (bands at 2 k-points) and 25 s (bands at 4 k-points) on 16 vCPUs (Intel Xeon).", "HSE06+SOC single point with band energies (12 atoms, 16 k-points, bands at 2 k-points): 2.1 min on 16 vCPUs (Intel Xeon).", "Together these used 45 vCPU-minutes."]}}